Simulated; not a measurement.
{"formula": "Hf2CBi2", "space_group": "R-3m", "property": "Bader charges", "method": {"name": "r²SCAN+rVV10, with Bader's analysis of the density", "program": "our DFT code", "known_error": "In our tests on over 100 crystals, our DFT code's and VASP's mean charges of an element differed by 0.01 e in the median, and by about 0.3 e at most, in perchlorates, where our DFT code's match a calculation with all the electrons."}, "notes": ["A Bader charge is not an oxidation state: in a salt it's usually smaller, and in an alloy it also counts how the atoms share the space.", "Our own script averages the atoms' charges, and gives any maximum of the density on a bond between two like atoms of a non-metal or metalloid to those atoms.", "Electrons between the atoms, as in an electride, count as an atom's unless the density has a maximum there.", "The values leave out spin–orbit coupling."], "caution": "The crystal's structure or ground state is in some doubt; see the notes after the results.", "structure": {"cell": {"a": 3.372, "c": 33.491}, "sites": [["Hf", "6c", 0, 0, 0.3695], ["C", "3a", 0, 0, 0], ["Bi", "6c", 0, 0, 0.2232]], "relaxed_in": "r²SCAN+rVV10", "starting_structure": "a calculated one from the Alexandria database"}, "values": {"mean_charges_e": {"Hf": 1.65, "C": -2.29, "Bi": -0.51}, "mean_basin_volumes_Å3": {"Hf": 14.0, "C": 14.6, "Bi": 33.7}}, "ground_state": {"method": "r²SCAN+rVV10", "program": "our DFT code", "energy_above_hull_meV_per_atom": 0, "magnetic_order": "none"}, "notes_on_the_results": {"notes": ["The remaining notes are on the crystal's structure and ground state.", "The crystal's relaxation moved far from the starting structure.", "The crystal's relaxation began in space group C2/m with 5 atoms in the primitive cell, and ended within 0.03 Å of the higher symmetry of space group R-3m."]}, "run_times": {"this_property": ["Our DFT code, r²SCAN+rVV10 single point with Bader charges (5 atoms, 900 k-points): 13 s on 16 vCPUs (AMD EPYC)."]}}